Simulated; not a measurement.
{"formula": "GaP", "space_group": "P6_3mc", "property": "doping limits", "method": {"name": "r²SCAN supercells of the charged native defects, at one k-point, corrected for their size, and set against HSE06's band edges", "program": "VASP 6.6.1, with our DFT code for the band edges and the permittivity, and pydefect 0.10.1 for the correction", "known_error": "Where two crystals' limits differed by 0.75 eV or more, the one with the lower value had reached the higher measured carrier density in 26 of 26 p-type pairs, mostly against three oxides, and 36 of 47 n-type ones, and in wide gaps the limits can be too hopeful by 0.7 eV or more."}, "notes": ["The limits are from vacancies of Ga and P; interstitial Ga and P; the antisites P on Ga and Ga on P. Net charges are in brackets, with any spin. With its electrons paired, each is taken at its usual charges, or, if it has none, at growing charges of both signs, up to one that is too great for it, and beyond 4 only as far as its ions' full charges lead. Unpaired electrons are tried where one of those states has a level for them. A listed state needn't be the defect's stable one anywhere in the gap, and at a high charge may include carriers that the host traps beside it. The supercell has 48 atoms, and its images lie 10.0 Å apart. There, at one mean-value k-point, away from Γ, VASP relaxed 46 defect structures with PBEsol, and then, with r²SCAN, each defect's best at each charge that it held. A relaxation stops, often at its first step in the second functional, once it is predicted to gain under 4 meV more in the first or 8 meV in the second, and that gain is counted. One that runs out of steps may have up to 50 meV left. The size correction (after Kumagai and Oba) uses a static permittivity of 10.9 to 11.6 by axis.", "A limit is the Fermi level at which the first of these native defects costs nothing, and says nothing of whether a dopant dissolves or is shallow.", "The remaining notes are on the crystal's structure and ground state.", "The gap in r²SCAN is typically 20 to 30% too narrow, by our tests."], "values": {"host_band_gap_eV": 2.17, "p_type_limit_above_valence_band_eV": -0.75, "n_type_limit_below_conduction_band_eV": -0.09, "growth_for_these_limits": "the best for each doping"}, "structure": {"cell": {"a": 3.844, "c": 6.334}, "sites": [["Ga", "2b", "1/3", "2/3", 0], ["P", "2b", "1/3", "2/3", 0.3739]], "relaxed_in": "r²SCAN", "starting_structure": "a calculated one from the Open Quantum Materials Database"}, "ground_state": {"method": "r²SCAN", "program": "our DFT code", "energy_above_hull_meV_per_atom": 10, "magnetic_order": "none"}, "notes_on_the_results": {"notes": ["Aligned by the mean electrostatic potential, HSE06's valence-band top lies 0.24 eV below r²SCAN's, and its conduction-band bottom 0.19 eV above r²SCAN's, whose gap is 1.73 eV with the supercell's settings. The chemical potentials are bounded by the crystal's competing phases, calculated in our DFT code with r²SCAN at 0 K. Any lower form of its own formula is ignored.", "p-type limit: −0.75 eV, counted from the valence-band top into the gap, and so inside the band. Only with the Fermi level there would the P vacancy (3+) and P on Ga (2+) cost nothing. This is in the growth that favours p-type doping most, with chemical potentials, counted from the elements at 0 K, of −0.33 eV for Ga and −0.70 eV for P.", "In that growth, with the Fermi level at the valence-band top, the formation energies, in the order in which the donors would pin it, are 2.26 eV for the P vacancy (3+), 1.51 eV for P on Ga (2+), 2.80 eV for interstitial Ga (3+), 2.28 eV for the P vacancy (2+, spin 1/2), 2.33 eV for interstitial Ga (2+, spin 1/2), 3.94 eV for interstitial P (3+), 3.93 eV for interstitial P (2+, spin 1/2), 2.18 eV for interstitial Ga (+), 2.20 eV for the P vacancy (+), 2.36 eV for P on Ga (+, spin 1/2) and 3.60 eV for interstitial P (+). Where a defect costs more at a greater charge, by these energies it never takes that charge with the Fermi level in the gap. Around the P vacancy (3+), its 4 nearest Ga (at first 2.36 Å away) move about 0.5 Å outwards.", "n-type limit: −0.09 eV, counted from the conduction-band bottom into the gap, and so inside the band. Only with the Fermi level there would the Ga vacancy (3−) and Ga on P (2−) cost nothing. By HSE06's edges that is too near the edge to tell whether n-type doping is hindered. This is in the growth that favours n-type doping most, with chemical potentials, counted from the elements at 0 K, of −0.35 eV for Ga and −0.68 eV for P.", "In that growth, with the Fermi level at the conduction-band bottom, the formation energies, in the order in which the acceptors would pin it, are 0.28 eV for the Ga vacancy (3−), 0.19 eV for Ga on P (2−), 0.87 eV for the P vacancy (3−), 1.77 eV for the P vacancy (4−, spin 1/2), 1.23 eV for the Ga vacancy (2−, spin 1/2), 1.69 eV for the P vacancy (2−, spin 1/2), 1.16 eV for Ga on P (−, spin 1/2), 4.75 eV for interstitial P (3−), 2.12 eV for the P vacancy (−), 4.87 eV for interstitial P (2−, spin 1/2) and 3.28 eV for interstitial P (−). Where a defect costs more at a greater charge, by these energies it never takes that charge with the Fermi level in the gap. Around the Ga vacancy (3−), its 4 nearest P (at first 2.36 Å away) move about 0.2 Å inwards.", "A hole or an electron in a wide orbital that is made of a band's own states is taken to move with that band's edge from r²SCAN to HSE06. The formation energies above include that change, which is 0.19 eV for the P vacancy (4−, spin 1/2). Far inside a band, a charge state that wasn't calculated can form first. So may one that the defect doesn't hold at the band's edge. Such a limit can therefore be too hopeful, by up to about 1 eV.", "The remaining notes are on the crystal's structure and ground state.", "The crystal lies 10 meV per atom above another structure of this formula, a measured one (COD 9008846) in space group F-43m."]}, "run_times": {"this_property": ["Our DFT code, r²SCAN single point (4 atoms, 144 k-points): 5 s on 4 vCPUs (Intel Xeon Platinum 8375C).", "Our DFT code, HSE06 single point with band energies (4 atoms, 144 k-points, bands at 2 k-points): 13 s on 16 vCPUs (AMD EPYC).", "Our DFT code, r²SCAN single point with band energies (4 atoms, 320 k-points, bands at 4 k-points): 5 s on 4 vCPUs (AMD EPYC).", "Our DFT code, r²SCAN DFPT Γ-point phonons, permittivity and Born charges with their ground state (4 atoms, 245 k-points, 600-point k-mesh for the density and further k-points of its own for the field's response): 34 s on 4 vCPUs (AMD EPYC).", "pydefect, finite-size charge corrections, 68 runs: 2 to 4 s each on 4 vCPUs, summing to 2.6 min.", "Its runs, timed or not, include those on the perfect crystal, and any on an element, but not those behind its hull of competing phases."]}}